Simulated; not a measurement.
{"formula": "SrPt3In2", "space_group": "P6/mmm", "property": "plasma frequency and Fermi velocity", "method": {"name": "r²SCAN", "program": "The DFT code and BoltzTraP2 26.3.1", "known_error": "In our tests on 28 metals, its plasma frequencies missed the measured ones by 13% in the median and were mostly too high, most of all in the magnets Fe and FeSn, at 1.7 and 2.6 times the measured."}, "notes": ["BoltzTraP2 interpolated the bands from 832 irreducible k-points. The sums over the Fermi surface are at 300 K, without spin–orbit coupling. The plasma frequency is Drude's, unscreened. All electrons are taken to have one mean free path λ, which isn't calculated. Correlations that make electrons heavier are left out."], "values": {"plasma_frequency_eV": 5.42, "rms_fermi_velocity_1e5_m_per_s": 9.26, "resistivity_times_mean_free_path_1e-16_ohm_m2": 16.6, "lowest_plasma_frequency_eV": 3.22, "highest_plasma_frequency_eV": 8.2, "resistivity_times_mean_free_path_along_best_axis_1e-16_ohm_m2": 7.99, "resistivity_times_mean_free_path_along_worst_axis_1e-16_ohm_m2": 35.7}, "structure": {"cell": {"a": 5.823, "c": 4.278}, "sites": [["Sr", "1a", 0, 0, 0], ["Pt", "3g", 0.5, 0, 0.5], ["In", "2c", "1/3", "2/3", 0]], "relaxed_in": "r²SCAN", "starting_structure": "a calculated one from the Alexandria database"}, "ground_state": {"method": "r²SCAN", "program": "dft", "energy_above_hull_meV_per_atom": 24, "magnetic_order": "none"}, "notes_on_the_results": {"notes": ["The plasma frequency is 3.22 eV in the ab plane and 8.20 along c, with a root mean square of 5.42. On their own k-mesh, these sums have 0.27 states per eV and atom at the Fermi level.", "The resistivity times λ is 35.7 × 10⁻¹⁶ Ω m² in the ab plane and 7.99 along c, with a harmonic mean of 16.6."]}, "run_times": {"this_property": ["r²SCAN single point with band energies, 2 runs (6 atoms, 441 k-points): 13 s (bands at 128 k-points) and 14 s (bands at 60 k-points) on 4 vCPUs (AMD EPYC).", "r²SCAN single point with band energies, 5 runs (6 atoms, 441 k-points): from 8 s (bands at 360 k-points) to 18 s (bands at 320 k-points) on 16 vCPUs, summing to 62 s.", "BoltzTraP2, band interpolation and Boltzmann transport, 4 runs (6 atoms, 5 bands): from 9 s (60 irreducible k-points) to 14 s (832 irreducible k-points) on 4 vCPUs (Intel Xeon), summing to 44 s.", "Together these used 21 vCPU-minutes."]}}